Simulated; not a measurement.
{"formula": "Mg3HgSe4", "space_group": "Pmn2_1", "property": "spontaneous polarisation and its reversal", "method": {"name": "r²SCAN+rVV10, by the Berry phase along a path from a relaxed non-polar structure, at 0 K", "program": "The DFT code, with our own scripts for that structure, the path, the branch and the barrier", "known_error": "In our tests on 22 ferroelectric phases, the polarisation at 0 K was typically 28% from the one measured at finite temperature and usually too high, by half or more in all five with barriers under 5 meV per atom. At worst it was 6.6 times the measured one in SrBi₂Ta₂O₉ and 3.5 times in Sn₂P₂S₆, or 1.9 and 2.3 times other published values, which we took up only after seeing those misses. No measurement tests the barrier or the field."}, "notes": ["The polarisation is the change from the reference, a non-polar structure halfway to the reversed crystal, on the one branch that the Berry phase follows over 7 points of a path from there to the crystal, which are interpolated and not relaxed. It is the charge that this route carries, and one that moves other atoms, or turns whole molecules, can give another size or the opposite sign.", "The reference was relaxed with its symmetry held, and is given with its own axes, origin and order of sites.", "The shifts of the crystal's sites run from the reference to the crystal, and are measured from the mean of the Se atoms.", "The reference is the top of the path. Another route could be easier.", "The ideal field comes from the path's steepest slope of the energy against the polarisation, with the whole crystal turning over at once. Real crystals switch at far lower fields, by moving the walls between domains, if they don't break down first.", "Of six far references that were found, DFT was given only the two that a learned potential, PET-OMat, chose after relaxing each itself. No value here is the potential's.", "Spin–orbit coupling, which the path leaves out, may narrow the gap along it, and if it closes the gap the polarisation doesn't hold.", "The tests that give the known error had no compound of Hg.", "Beside a near reference, a far one is taken for the top of the polar well only where a firm path with a low barrier leads to it.", "The remaining notes are on the crystal's structure and ground state.", "The gap in r²SCAN+rVV10 is typically 20 to 30% too narrow, by our tests."], "caution": "Some of these results are doubtful; see the notes after them.", "structure": {"cell": {"a": 8.466, "b": 7.33, "c": 6.896}, "sites": [["Mg", "2a", 0, 0.1674, 0], ["Mg", "4b", 0.2496, 0.3337, 0.4996], ["Hg", "2a", 0, 0.833, 0.5028], ["Se", "2a", 0, 0.1767, 0.372], ["Se", "2a", 0, 0.8342, 0.8905], ["Se", "4b", 0.2425, 0.3378, 0.8718]], "relaxed_in": "r²SCAN+rVV10", "starting_structure": "a calculated one from the Alexandria database"}, "values": {"spontaneous_polarisation_μC_per_cm2": 50.9, "switching_barrier_upper_bound_meV_per_atom": 79.1, "polar_well_depth_upper_bound_meV_per_atom": 79.1, "ideal_switching_field_upper_bound_MV_per_cm": 26.3, "its_components_along_the_axes_μC_per_cm2": {"c": 50.9}, "quanta_between_branches_μC_per_cm2": {"c": 25.8}, "shifts_along_the_polarisation_Å": {"Mg1": 0.85, "Mg2": 0.85, "Hg": 0.87, "Se1": -0.03, "Se2": 0.1, "Se3": -0.03}, "reference_band_gap_eV": 0.88, "reference_energy_above_the_crystal_meV_per_atom": 79.1, "reference_structure": {"space_group": "Pmmn", "origin_choice": 2, "cell": {"a": 5.74, "b": 9.025, "c": 7.834}, "sites": [["Mg", "2a", 0.25, 0.25, 0.1624], ["Mg", "4e", 0.25, 0.0005, 0.6679], ["Hg", "2b", 0.25, 0.75, 0.1704], ["Se", "2a", 0.25, 0.25, 0.8324], ["Se", "2b", 0.25, 0.75, 0.8271], ["Se", "4e", 0.25, 0.0084, 0.3382]]}}, "ground_state": {"method": "r²SCAN+rVV10", "program": "dft", "energy_above_hull_meV_per_atom": 30, "magnetic_order": "none"}, "notes_on_the_results": {"notes": ["The path has a gap at every point that was calculated.", "The search went on to far references, which take a large shear, or a shift of over 1.2 Å for some atom or 0.56 Å as a root mean square. Their paths' values are printed only for comparison, since a real crystal may well not switch by so long a route.", "A far one, in space group C222_1, lies 1.0 meV per atom above the crystal. Its unrelaxed path's barrier is 675 meV per atom, and it carries 52.4 μC/cm².", "A far one, in space group I4/mmm, lies 33.9 meV per atom above the crystal. It gives no polarisation, since it has no gap, or one under 0.15 eV, in r²SCAN+rVV10 (whose gaps are usually too narrow)."]}, "run_times": {"this_property": ["r²SCAN+rVV10 relaxation, 7 runs (16 atoms): from 9 s (24 k-points, 2 steps) to 26 s (24 k-points, 13 steps) on 16 vCPUs (AMD EPYC), summing to 2.0 min.", "r²SCAN+rVV10 single point, 2 runs (16 atoms): 10 s (96 k-points) and 15 s (120 k-points) on 16 vCPUs (AMD EPYC).", "r²SCAN+rVV10 single point with band energies, 3 runs (16 atoms): from 11 s (60 k-points, bands at 29 k-points) to 14 s (24 k-points, bands at 33 k-points) on 16 vCPUs (AMD EPYC), summing to 37 s.", "r²SCAN+rVV10 single point with band energies (16 atoms, 24 k-points, bands at 9 k-points): 29 s on 4 vCPUs (AMD EPYC).", "r²SCAN+rVV10 single point with Berry-phase polarisation, 8 runs (16 atoms, 80 k-points): 2.1 to 4.0 min each on 4 vCPUs (AMD EPYC), summing to 24 min.", "r²SCAN+rVV10 single point with Berry-phase polarisation, 9 runs (16 atoms, 80 k-points): 58 to 78 s each on 16 vCPUs (AMD EPYC), summing to 10 min.", "The learned potential PET-OMat, screening of polarisation-switching paths (16 atoms, 6 paths): 37 s on 4 vCPUs (AMD EPYC).", "Together these used 5.2 vCPU-hours."]}}